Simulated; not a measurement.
{"formula": "YP5O14", "space_group": "C2/c", "property": "point defect", "of": {"defect": "S on O's site", "site": ["O", "8f", 0.0769, 0.0655, 0.087]}, "method": {"name": "r²SCAN supercell at one k-point, searched from several starting structures in PBEsol, corrected for its size, and set against HSE06's band edges", "program": "VASP 6.6.1, with our DFT code for the band edges and the permittivity, and pydefect 0.10.1 for the correction"}, "notes": ["Charges from +2 to −2 were calculated, in a supercell of 80 atoms whose images lie 9.1 Å apart. There, at one mean-value k-point, away from Γ, VASP relaxed 18 defect structures with PBEsol, and then, with r²SCAN, the best at each charge that the defect held. A relaxation stops, often at its first step in the second functional, once it is predicted to gain under 4 meV more in the first or 8 meV in the second, and that gain is counted. One that runs out of steps may have up to 50 meV left. The size correction (after Kumagai and Oba) uses a static permittivity of 5.6 to 6.1 by axis. Of three sites it is on the one that is lowest at a charge of 0, by 0.20 and 0.42 eV in PBEsol. Its other charges were started only there, and on another site its levels may differ. Of the 14 sites that O has, only three were calculated.", "The remaining notes are on the crystal's structure and ground state.", "The gap in r²SCAN is typically 20 to 30% too narrow, by our tests."], "caution": "Some of these results are doubtful; see the notes after them.", "structure": {"cell": {"a": 12.919, "b": 12.791, "c": 12.467, "beta": 91.43}, "sites": [["Y", "4e", 0, 0.0201, 0.25], ["Y", "4e", 0, 0.4684, 0.25], ["P", "8f", 0.0239, 0.3486, 0.5336], ["P", "8f", 0.146, 0.034, 0.9996], ["P", "8f", 0.1488, 0.1683, 0.6029], ["P", "8f", 0.1779, 0.2483, 0.2605], ["P", "8f", 0.1823, 0.3632, 0.8906], ["O", "8f", 0.0239, 0.3983, 0.4273], ["O", "8f", 0.0602, 0.4028, 0.6327], ["O", "8f", 0.0769, 0.0655, 0.087], ["O", "8f", 0.0855, 0.2393, 0.5223], ["O", "8f", 0.0899, 0.1287, 0.693], ["O", "8f", 0.0918, 0.3019, 0.9437], ["O", "8f", 0.113, 0.038, 0.8863], ["O", "8f", 0.1161, 0.1549, 0.2844], ["O", "8f", 0.1291, 0.3491, 0.2322], ["O", "8f", 0.1527, 0.4516, 0.8219], ["O", "8f", 0.1935, 0.0822, 0.5273], ["O", "8f", 0.2419, 0.2731, 0.8348], ["O", "8f", 0.2441, 0.2375, 0.636], ["O", "8f", 0.2496, 0.3966, 0.9916]], "relaxed_in": "r²SCAN", "starting_structure": "a calculated one from the Materials Project"}, "values": {"host_band_gap_eV": 7.5, "stable_charges": [2, 1, 0], "further_charges_may_be_stable": true, "transition_levels": [{"charges": "+2/+1", "above_valence_band_eV": 1.21, "below_conduction_band_eV": 6.28}, {"charges": "+1/0", "above_valence_band_eV": 1.73, "below_conduction_band_eV": 5.77}], "formation_energy_with_fermi_level_at_valence_band_top_eV": {"+2": -2.0, "+1": -0.78, "0": 0.95}, "formation_energy_with_fermi_level_in_mid_gap_eV": 0.95, "growth_for_these_energies": {"favours_the_defect": "most", "chemical_potentials_from_elements_at_0_K_eV": {"S": -0.03, "O": -2.77}, "in_equilibrium_with": ["solid YP₃O₉ from the Materials Project", "solid P₄S₁₀ from the Materials Project"]}, "unpaired_electrons": {"+2": 0, "+1": 1, "0": 0}, "capture_of_a_carrier": {"charge_before": 1, "captures": "electron", "zero_phonon_line_eV": 5.77, "relaxation_energy_eV": 1.43, "mean_phonon_energy_meV": 74, "huang_rhys_factor": 19.4, "classical_barrier_to_nonradiative_capture_eV": 3.29, "emission_peak_if_radiative_eV": 4.34, "emission_width_at_300_K_eV": 0.81}}, "ground_state": {"method": "r²SCAN", "program": "our DFT code", "energy_above_hull_meV_per_atom": 0, "magnetic_order": "none"}, "notes_on_the_results": {"notes": ["Aligned by the mean electrostatic potential, HSE06's valence-band top lies 0.85 eV below r²SCAN's, and its conduction-band bottom 0.41 eV above r²SCAN's, whose gap is 6.24 eV with the supercell's settings. Unless it is said below, a deep level stays put while those edges move, so its depth changes by that edge's shift.", "At a charge of 0, it has 1 P at 1.92 Å and 1 Y at 2.81 Å, where O had 1 P at 1.48 Å and 1 Y at 2.36 Å, and lies 0.6 Å off the site. At a charge of +1, with one unpaired electron and 63% of the atoms' spin on one S, it has 1 P at 2.02 Å and 1 Y at 2.89 Å, where O had 1 P at 1.48 Å and 1 Y at 2.36 Å, and lies 0.6 Å off the site. At a charge of +2, it has 1 O at 1.73 Å and 1 P at 2.09 Å, where O had 1 P at 1.48 Å, and lies 0.8 Å off the site, and one O atom has moved 0.8 Å towards the defect's site. At a charge of −2, it has 1 P at 1.94 Å, where O had 1 P at 1.48 Å, and lies 0.5 Å off the site, and 2 O atoms have moved 0.8 to 1.0 Å off their sites.", "At a charge of +1 the defect can capture an electron from the conduction-band bottom, which frees 5.77 eV. The atoms then move, by 3.8 amu^½ Å in mass-weighted distance, and give 1.43 eV to phonons, so the emission peaks at 4.34 eV. Of that relaxation, 0.40 eV is the correction for the cell's size, mostly for the ions' polarisation beyond it. The motion and its forces are only those within the cell. By the forces that set off that motion, the phonons' mean energy is 74 meV, and so the Huang–Rhys factor is 19. That makes the band 0.76 eV wide at half its height in the cold, and 0.81 eV at 300 K. The two states' parabolas cross 3.3 eV up, which is the classical barrier to capture without light. Any error in HSE06's gap passes into these energies. Stiff modes rule the phonons' mean energy, so the Huang–Rhys factor is a lower bound. The electron is taken from its band's edge, though by this method it first traps itself in this crystal, by 1.97 eV, which would lower the zero-phonon line by as much. In our tests in GaN, this method's emission peaks were 0.15 to 0.9 eV too low.", "At a charge of −2, but for the move of the conduction-band bottom to HSE06's, electrons are bound hardly more deeply than in the perfect crystal, if at all, and may lie on the host. So that charge isn't counted. Whether a charge more negative than 0 is stable isn't known, since that turns on an energy that this method can't give.", "These numbers aren't settled, and are only for information. With the Fermi level at the valence-band top, the formation energy came out at 7.13 eV at a charge of −1 and 12.26 eV at −2. Counted from the valence-band top, the runs put the level (0/−2) at 5.66 eV.", "O₂ is taken as no richer than at 1000 K and 1 bar, and all else is at 0 K. With the Fermi level less than 1.00 eV above the valence-band top its energy is below zero, so it would form until it had pushed the Fermi level back.", "By this method, the last hole at a charge of +2 is bound hardly more deeply, if at all, than one that traps itself in the perfect crystal, which gains 1.08 eV with its self-interaction avoided. So it may belong or pass to the host, and that charge may not be stable. An electron that might trap itself beside it wasn't sought. Only the nearest neighbours are listed, so longer bonds may be left out. HSE06 often makes so wide a gap too narrow, by a few tenths of an eV or, in the widest, by over 2 eV, so levels may lie further from one edge or both than is given, and one just inside the true gap may be missed. The edges' error also passes into the formation energies of charged states, and of those with a shallow or localised carrier."], "on_the_method": {"known_error": "This sort of defect wasn't checked systematically, but donors' levels deeper than 0.1 eV were 0.4 eV from measured ones on average, and anion vacancies' 0.6 eV; formation energies were 0.5 eV off for Schottky and Frenkel pairs, nearly all in halides, and a like calculation of neutral oxygen vacancies was 0.8 eV off."}}, "run_times": {"this_property": ["Our DFT code, r²SCAN single point (80 atoms, 12 k-points): 15 s on 16 vCPUs (AMD EPYC).", "Our DFT code, HSE06 single point with band energies (80 atoms, 9 k-points, bands at 1 k-point): 5.8 min on 32 vCPUs (AMD EPYC).", "Our DFT code, r²SCAN single point with band energies (80 atoms, 30 k-points, bands at 4 k-points): 22 s on 16 vCPUs (AMD EPYC).", "Our DFT code, r²SCAN DFPT Γ-point phonons, permittivity and Born charges with their ground state (80 atoms, 12 k-points, further k-points of its own for the field's response): 7.9 min on 16 vCPUs (AMD EPYC).", "pydefect, finite-size charge corrections, 18 runs: 2 s each on 4 vCPUs (Intel Xeon), summing to 36 s.", "Its runs, timed or not, include those on the perfect crystal, and any on an element, but not those behind its hull of competing phases."]}}